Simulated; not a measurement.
{"series": "Scattering at Ru(0001), with an ordered layer", "what_changes": "the layer", "about": "These values are gathered from the members' own records, and the series may have further members that aren't given here. A pair of members is compared in the methods that have both. The methods disagree on it if two put it in opposite orders, each by more than any stated margin, and it's otherwise too close to tell if one is within that margin. Signs are counted likewise. A percentage is null where the mean size is within the margin. Agreement between methods doesn't show that they're right.", "quantities": [{"quantity": "drift_lost", "methods_and_checks": [{"for": ["flat and bare"], "about": "Plane-wave PAW DFT in the DFT code gave the probabilities with which the face reflects each Bloch state at the Fermi level of a half-infinite crystal into each other one. Boltzmann's equation then gave what that costs a current along the face, with the crystal's own band velocities and one mean free path for all states. Nothing is fitted. Each face is flat, and was relaxed in r²SCAN in its smallest repeat. All methods share those structures. Faces and their endings were chosen by their geometry, and not by their energies. drift_lost is 0 for a face that keeps every electron's velocity along it, and 1 for a diffuse one, and it passes 1 where electrons are turned back. One minus it is the specularity that gives a thick film the same resistivity under Fuchs' boundary condition on this crystal's own Fermi surface. That isn't the one that the free-electron formula would fit, nor the share that keeps its wavevector. The added resistivity times the thickness is for one such face on a film that is much thicker than the mean free path, and doesn't depend on that path. Both are means over the current's directions in the face, unless one is named. A point defect's cross-section is the rise in drift_lost over the flat bare face's, times the area for each defect. The atoms are frozen. Left out are roughness on scales beyond the cell, any conduction by surface states or by a covering layer itself, collisions while an electron lingers at the face, and a thin film's own quantised bands. This method missed its lab check. The main method differed from 14 measured rises in resistivity of thin single-crystal films, of 6 elemental metals, by a factor of 1.8 on average (all too low), with a guessed roughness or cover and the other face diffuse. In the one magnet it was over fourfold too low. It differed from 12 measured effects of covering or roughening a face by a factor of 2.0 on average, and on differences between one metal's covers did hardly better than predicting none. Nearly all of those measurements are from one laboratory. No compound has a firm check. Earlier calculations of scattering at faces missed too. For adsorbates in eight small cells, a cutoff of 570 eV, a thicker slab and a denser self-consistent mesh each moved drift_lost by at most 1.5%, four times the summed k-points by at most 3% (but one bare face's by 7%), and a deeper and finer relaxation by at most 6%. Cells 1.5 times as wide moved it by at most 3% for four rough faces and by +13% for an oxidised one, and raised four lone adsorbates' cross-sections by 0 to 23%. A smearing of 0.2 eV can itself change a face's reflections. Quantum wave packets, in tight-binding models fitted to DFT, were run on wide unrelaxed films 4 to 10 nm thick, with a lifetime of 15 fs. Their rise over the bulk's resistivity was the following multiple of this model's for the same finite film: 1.07 to 1.4 for rough Cu(111) and Cu(100), 1.4 to 1.6 for rough Rh(111), 1.6 to 2.4 for rough Mo(100), 0.8 to 0.9 for flat Cu(111), 1.2 to 1.3 for flat Rh(111), and 1.6 to 1.9 for flat Mo(100). On flat Cu(100) they gave a rise of 2 to 4%, where this model gives under 0.5%."}, {"for": ["an ordered layer of H, with one on each of the face's smallest repeats", "an ordered layer of O, with one on each of the face's smallest repeats", "an ordered layer of O, with one on every second one of the face's smallest repeats"], "about": "Plane-wave PAW DFT in the DFT code gave the probabilities with which the face reflects each Bloch state at the Fermi level of a half-infinite crystal into each other one. Boltzmann's equation then gave what that costs a current along the face, with the crystal's own band velocities and one mean free path for all states. Nothing is fitted. Structures were relaxed in r²SCAN (with rVV10 under a sheet), in cells about 1 nm wide, but for steps and ordered layers. A learned potential first relaxed any defects and roughness, and annealed or melted any cover that was laid at random, which may have ordered. All methods share those structures. Faces and their endings were chosen by their geometry, and not by their energies. drift_lost is 0 for a face that keeps every electron's velocity along it, and 1 for a diffuse one, and it passes 1 where electrons are turned back. One minus it is the specularity that gives a thick film the same resistivity under Fuchs' boundary condition on this crystal's own Fermi surface. That isn't the one that the free-electron formula would fit, nor the share that keeps its wavevector. The added resistivity times the thickness is for one such face on a film that is much thicker than the mean free path, and doesn't depend on that path. Both are means over the current's directions in the face, unless one is named. A point defect's cross-section is the rise in drift_lost over the flat bare face's, times the area for each defect. The atoms are frozen. Left out are roughness on scales beyond the cell, any conduction by surface states or by a covering layer itself, collisions while an electron lingers at the face, and a thin film's own quantised bands. This method missed its lab check. The main method differed from 14 measured rises in resistivity of thin single-crystal films, of 6 elemental metals, by a factor of 1.8 on average (all too low), with a guessed roughness or cover and the other face diffuse. In the one magnet it was over fourfold too low. It differed from 12 measured effects of covering or roughening a face by a factor of 2.0 on average, and on differences between one metal's covers did hardly better than predicting none. Nearly all of those measurements are from one laboratory. No compound has a firm check. Earlier calculations of scattering at faces missed too. For adsorbates in eight small cells, a cutoff of 570 eV, a thicker slab and a denser self-consistent mesh each moved drift_lost by at most 1.5%, four times the summed k-points by at most 3% (but one bare face's by 7%), and a deeper and finer relaxation by at most 6%. Cells 1.5 times as wide moved it by at most 3% for four rough faces and by +13% for an oxidised one, and raised four lone adsorbates' cross-sections by 0 to 23%. A smearing of 0.2 eV can itself change a face's reflections. Quantum wave packets, in tight-binding models fitted to DFT, were run on wide unrelaxed films 4 to 10 nm thick, with a lifetime of 15 fs. Their rise over the bulk's resistivity was the following multiple of this model's for the same finite film: 1.07 to 1.4 for rough Cu(111) and Cu(100), 1.4 to 1.6 for rough Rh(111), 1.6 to 2.4 for rough Mo(100), 0.8 to 0.9 for flat Cu(111), 1.2 to 1.3 for flat Rh(111), and 1.6 to 1.9 for flat Mo(100). On flat Cu(100) they gave a rise of 2 to 4%, where this model gives under 0.5%."}], "members": [{"member": "flat and bare", "r²SCAN": 0.034, "PBEsol": 0.033, "LAK": 0.035}, {"member": "an ordered layer of H, with one on each of the face's smallest repeats", "note": "It has one in each 6.3 Å². The layer's amount and order were imposed, and its stability wasn't tested. The layer was given the face's own period, so it can change no wavevector along it, as one with a moiré or with disorder could.", "r²SCAN": 0.018, "PBEsol": 0.018, "LAK": 0.018}, {"member": "an ordered layer of O, with one on each of the face's smallest repeats", "note": "It has one in each 6.3 Å². The layer's amount and order were imposed, and its stability wasn't tested. The layer was given the face's own period, so it can change no wavevector along it, as one with a moiré or with disorder could.", "r²SCAN": 0.031, "PBEsol": 0.03, "LAK": 0.031}, {"member": "an ordered layer of O, with one on every second one of the face's smallest repeats", "note": "It has one in each 12.7 Å². The layer's amount and order were imposed, and its stability wasn't tested.", "r²SCAN": 0.323, "PBEsol": 0.321, "LAK": 0.325}], "agreement": {"margin": 0.02, "all methods": {"on_each_member's_sign": {"agree": 3, "disagree": 0, "too_close_to_tell": 1}, "on_each_pair's_order": {"agree": 3, "disagree": 0, "too_close_to_tell": 3}}, "PBEsol against r²SCAN": {"on_each_member's_sign": {"agree": 3, "disagree": 0, "too_close_to_tell": 1}, "on_each_pair's_order": {"agree": 3, "disagree": 0, "too_close_to_tell": 3}, "mean_difference": -0.001, "mean_absolute_difference_as_percent_of_the_mean_size": 1.0, "mean_absolute_difference_in_changes_between_members_as_percent_of_their_mean_size": 0.7}, "LAK against r²SCAN": {"on_each_member's_sign": {"agree": 3, "disagree": 0, "too_close_to_tell": 1}, "on_each_pair's_order": {"agree": 3, "disagree": 0, "too_close_to_tell": 3}, "mean_difference": 0.00075, "mean_absolute_difference_as_percent_of_the_mean_size": 0.7, "mean_absolute_difference_in_changes_between_members_as_percent_of_their_mean_size": 0.8}}}]}